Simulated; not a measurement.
{"formula": "CaTiSiO5", "space_group": "C2/c", "property": "infrared spectrum", "method": {"name": "r²SCAN, from the harmonic vibrations at Γ and the Born charges", "program": "dft", "known_error": "In our tests of r²SCAN on 200 measured infrared and Raman lines of 41 crystals, half of the frequencies were within 1.6% and nine in ten within 7%, soft ones worst, but no intensity was compared with a measurement."}, "notes": ["By symmetry, the optical modes are 9Ag + 12Bg, seen in Raman spectra alone; and 11Au + 13Bu, seen in infrared spectra alone.", "Only a few kinds of bond are examined in naming a mode's motion, so it may also stretch others.", "The lines are at their harmonic, transverse frequencies. Stability away from Γ wasn't calculated. Intensities are areas, averaged over directions and for a mole of the formula as it's written. A relative one has the largest as 100, and is null where symmetry forbids the line. Brackets give the direction of the field that is absorbed. Only the main shares of the kinetic energy are given.", "The remaining notes are on the crystal's structure and ground state.", "A measured crystal that otherwise matches it is reported with a distortion to a lower symmetry, which the calculated one lacks.", "In a wide-gap oxide of Ti, V, Nb, Ta, Mo or W, the gap in r²SCAN is typically 0 to 15% below the measured edge of absorption, by our tests."], "caution": "Some of these results are doubtful; see the notes after them.", "structure": {"cell": {"a": 6.574, "b": 8.698, "c": 7.038, "beta": 113.81}, "sites": [["Ca", "4e", 0, 0.3296, 0.25], ["Ti", "4a", 0, 0, 0], ["Si", "4e", 0, 0.681, 0.25], ["O", "4e", 0, 0.0702, 0.25], ["O", "8f", 0.1013, 0.2125, 0.6169], ["O", "8f", 0.1853, 0.4352, 0.9102]], "relaxed_in": "r²SCAN", "starting_structure": "a measured one from the Crystallography Open Database"}, "values": {"infrared_active_lines": 24, "strongest_line_cm-1": 82, "its_intensity_km_per_mol": 2005, "total_intensity_km_per_mol": 11572, "highest_polar_longitudinal_frequency_cm-1": 1009, "lines": [{"frequency_cm-1": 81, "symmetry": "Bg", "relative_intensity": null, "raman_active": true, "kinetic_energy": "Ca 73%, O 26%"}, {"frequency_cm-1": 82, "symmetry": "Bu (⊥ b)", "relative_intensity": 100, "raman_active": false, "kinetic_energy": "Ti 54%, O 28%", "motion": "stretches Ti–O"}, {"frequency_cm-1": 94, "symmetry": "Bu (⊥ b)", "relative_intensity": 9, "raman_active": false, "kinetic_energy": "Ca 60%, Ti 38%"}, {"frequency_cm-1": 145, "symmetry": "Bg", "relative_intensity": null, "raman_active": true, "kinetic_energy": "O 63%, Ca 20%, Si 17%"}, {"frequency_cm-1": 167, "symmetry": "Au (∥ b)", "relative_intensity": 0, "raman_active": false, "kinetic_energy": "O 53%, Ti 36%"}, {"frequency_cm-1": 177, "symmetry": "Ag", "relative_intensity": null, "raman_active": true, "kinetic_energy": "O 57%, Ca 29%"}, {"frequency_cm-1": 182, "symmetry": "Bu (⊥ b)", "relative_intensity": 24, "raman_active": false, "kinetic_energy": "O 41%, Ca 31%, Ti 23%"}, {"frequency_cm-1": 199, "symmetry": "Bg", "relative_intensity": null, "raman_active": true, "kinetic_energy": "O 83%", "motion": "turns SiO₄ groups"}, {"frequency_cm-1": 221, "symmetry": "Bu (⊥ b)", "relative_intensity": 22, "raman_active": false, "kinetic_energy": "O 65%, Ca 27%"}, {"frequency_cm-1": 226, "symmetry": "Bg", "relative_intensity": null, "raman_active": true, "kinetic_energy": "Ca 84%"}, {"frequency_cm-1": 249, "symmetry": "Bu (⊥ b)", "relative_intensity": 7, "raman_active": false, "kinetic_energy": "O 66%, Ti 20%"}, {"frequency_cm-1": 263, "symmetry": "Au (∥ b)", "relative_intensity": 1, "raman_active": false, "kinetic_energy": "O 45%, Ca 30%, Ti 20%"}, {"frequency_cm-1": 291, "symmetry": "Ag", "relative_intensity": null, "raman_active": true, "kinetic_energy": "Ca 65%, O 33%"}, {"frequency_cm-1": 296, "symmetry": "Bu (⊥ b)", "relative_intensity": 16, "raman_active": false, "kinetic_energy": "O 38%, Ti 38%, Ca 22%"}, {"frequency_cm-1": 303, "symmetry": "Bg", "relative_intensity": null, "raman_active": true, "kinetic_energy": "O 83%, Si 17%", "motion": "turns SiO₄ groups"}, {"frequency_cm-1": 306, "symmetry": "Au (∥ b)", "relative_intensity": 28, "raman_active": false, "kinetic_energy": "O 46%, Ti 42%"}, {"frequency_cm-1": 307, "symmetry": "Bu (⊥ b)", "relative_intensity": 51, "raman_active": false, "kinetic_energy": "O 61%, Ti 36%", "motion": "stretches Ti–O"}, {"frequency_cm-1": 318, "symmetry": "Ag", "relative_intensity": null, "raman_active": true, "kinetic_energy": "O 84%, Si 16%"}, {"frequency_cm-1": 327, "symmetry": "Bu (⊥ b)", "relative_intensity": 4, "raman_active": false, "kinetic_energy": "O 79%, Ti 16%", "motion": "turns SiO₄ groups"}, {"frequency_cm-1": 330, "symmetry": "Au (∥ b)", "relative_intensity": 36, "raman_active": false, "kinetic_energy": "Ti 55%, O 38%"}, {"frequency_cm-1": 336, "symmetry": "Bg", "relative_intensity": null, "raman_active": true, "kinetic_energy": "O 69%, Si 24%", "motion": "shifts SiO₄ groups"}, {"frequency_cm-1": 356, "symmetry": "Bg", "relative_intensity": null, "raman_active": true, "kinetic_energy": "O 89%"}, {"frequency_cm-1": 357, "symmetry": "Au (∥ b)", "relative_intensity": 5, "raman_active": false, "kinetic_energy": "O 58%, Ca 20%, Ti 17%"}, {"frequency_cm-1": 378, "symmetry": "Ag", "relative_intensity": null, "raman_active": true, "kinetic_energy": "O 99%", "motion": "bends SiO₄ groups"}, {"frequency_cm-1": 402, "symmetry": "Au (∥ b)", "relative_intensity": 11, "raman_active": false, "kinetic_energy": "O 82%, Ti 17%", "motion": "bends SiO₄ groups"}, {"frequency_cm-1": 425, "symmetry": "Ag", "relative_intensity": null, "raman_active": true, "kinetic_energy": "O 96%"}, {"frequency_cm-1": 459, "symmetry": "Au (∥ b)", "relative_intensity": 1, "raman_active": false, "kinetic_energy": "O 89%", "motion": "bends SiO₄ groups"}, {"frequency_cm-1": 462, "symmetry": "Bu (⊥ b)", "relative_intensity": 89, "raman_active": false, "kinetic_energy": "O 84%", "motion": "stretches Ti–O"}, {"frequency_cm-1": 489, "symmetry": "Ag", "relative_intensity": null, "raman_active": true, "kinetic_energy": "O 95%"}, {"frequency_cm-1": 490, "symmetry": "Bu (⊥ b)", "relative_intensity": 0, "raman_active": false, "kinetic_energy": "O 66%, Si 26%", "motion": "bends SiO₄ groups"}, {"frequency_cm-1": 536, "symmetry": "Bg", "relative_intensity": null, "raman_active": true, "kinetic_energy": "O 82%, Si 18%", "motion": "bends SiO₄ groups"}, {"frequency_cm-1": 539, "symmetry": "Au (∥ b)", "relative_intensity": 0, "raman_active": false, "kinetic_energy": "O 63%, Si 24%", "motion": "bends SiO₄ groups"}, {"frequency_cm-1": 553, "symmetry": "Bu (⊥ b)", "relative_intensity": 4, "raman_active": false, "kinetic_energy": "O 71%, Si 21%", "motion": "bends SiO₄ groups"}, {"frequency_cm-1": 559, "symmetry": "Bg", "relative_intensity": null, "raman_active": true, "kinetic_energy": "O 73%, Si 24%", "motion": "bends SiO₄ groups"}, {"frequency_cm-1": 570, "symmetry": "Ag", "relative_intensity": null, "raman_active": true, "kinetic_energy": "O 77%, Si 22%", "motion": "bends SiO₄ groups"}, {"frequency_cm-1": 597, "symmetry": "Au (∥ b)", "relative_intensity": 7, "raman_active": false, "kinetic_energy": "Ti 66%, O 33%", "motion": "stretches Ti–O"}, {"frequency_cm-1": 758, "symmetry": "Bg", "relative_intensity": null, "raman_active": true, "kinetic_energy": "O 87%", "motion": "stretches Ti–O"}, {"frequency_cm-1": 845, "symmetry": "Bu (⊥ b)", "relative_intensity": 63, "raman_active": false, "kinetic_energy": "O 57%, Si 43%", "motion": "stretches Si–O antisymmetrically"}, {"frequency_cm-1": 861, "symmetry": "Au (∥ b)", "relative_intensity": 39, "raman_active": false, "kinetic_energy": "O 72%, Si 27%", "motion": "stretches Si–O"}, {"frequency_cm-1": 865, "symmetry": "Bg", "relative_intensity": null, "raman_active": true, "kinetic_energy": "O 60%, Si 40%", "motion": "stretches Si–O antisymmetrically"}, {"frequency_cm-1": 878, "symmetry": "Ag", "relative_intensity": null, "raman_active": true, "kinetic_energy": "O 74%, Si 26%", "motion": "stretches Si–O"}, {"frequency_cm-1": 882, "symmetry": "Bu (⊥ b)", "relative_intensity": 37, "raman_active": false, "kinetic_energy": "O 61%, Si 38%", "motion": "stretches Si–O antisymmetrically"}, {"frequency_cm-1": 896, "symmetry": "Au (∥ b)", "relative_intensity": 23, "raman_active": false, "kinetic_energy": "O 80%, Si 19%", "motion": "stretches Si–O"}, {"frequency_cm-1": 916, "symmetry": "Ag", "relative_intensity": null, "raman_active": true, "kinetic_energy": "O 85%", "motion": "stretches Si–O"}, {"frequency_cm-1": 989, "symmetry": "Bg", "relative_intensity": null, "raman_active": true, "kinetic_energy": "O 71%, Si 28%", "motion": "stretches Si–O antisymmetrically"}]}, "ground_state": {"method": "r²SCAN", "program": "dft", "energy_above_hull_meV_per_atom": 0, "magnetic_order": "none"}, "notes_on_the_results": {"notes": ["The second strongest line, at 462 cm⁻¹, is 89% as strong as the strongest, so a small error could make them change places.", "The Born charges, as means over directions and each element's atoms, are 2.46 for Ca, 6.09 for Ti, 3.66 for Si and −2.44 for O. A line's dipole needn't follow from the mean Born charges, since their principal values run from 4.45 to 8.47 for Ti and from −6.53 to −1.11 for O.", "The remaining notes are on the crystal's structure and ground state.", "The crystal's relaxation began in space group P2_1/c with 32 atoms in the primitive cell, and ended within 0.03 Å of the higher symmetry of space group C2/c."]}, "run_times": {"this_property": ["r²SCAN DFPT Γ-point phonons, permittivity and Born charges with their ground state (16 atoms, 48 k-points, further k-points of its own for the field's response): 26 s on 16 vCPUs (AMD EPYC).", "r²SCAN DFPT Γ-point phonons with their ground state (16 atoms, 245 k-points): 63 s on 16 vCPUs (AMD EPYC).", "Together these used 24 vCPU-minutes."]}}